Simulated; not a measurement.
{"series": "cyclo[C(CHCH2)CHCHCHCH]* → cyclo[C(CHCH)CHCHCHCH]* + H*, on the clean faces of conductors", "what_changes": "the face", "about": "These values are gathered from the members' own records, and the series may have further members that aren't given here. A pair of members is compared in the methods that have both. The methods disagree on it if two put it in opposite orders, each by more than any stated margin, and it's otherwise too close to tell if one is within that margin. Signs are counted likewise. A percentage is null where the mean size is within the margin. Agreement between methods doesn't show that they're right.", "quantities": [{"quantity": "the reaction's energy, in eV", "methods_and_checks": ["Plane-wave PAW DFT. rev-vdW-DF2 made the structures and vibrations, from starts that learned potentials proposed, and r²SCAN+rVV10, optB88-vdW and RPBE are single points on those structures. optB88-vdW is close kin to rev-vdW-DF2, so their agreement shows little, and RPBE has no dispersion, so it binds large fragments too weakly. A star marks what is adsorbed. Each fragment is alone in its cell on a clean face, where a film that grows is crowded and rough. Energies are electronic, with no zero-point energy unless they say so. Against 9 binding energies of H, O and small molecules on Ru, Rh and Ir, derived from measurements, the mean absolute error was 0.33 eV (29% of the mean size) in rev-vdW-DF2, 0.49 (43%) in r²SCAN+rVV10, 0.33 (29%) in optB88-vdW and 0.29 (25%) in RPBE. In rev-vdW-DF2, all of them were too strong. RPBE's error is mostly that of NH₃ and two alkanes, which it binds too weakly or not at all. In rev-vdW-DF2, 7 differences between them of over 0.2 eV (0.61 on average) were 25% off, and 100% had the right sign. So rev-vdW-DF2 missed our pass mark (0.2 eV and 25%, with differences under 50% off and 85% right in sign). Trends between faces are barely tested. No measured case had a halogen, a precursor or a large ligand, or was on Mo or a compound."], "members": [{"member": "Co(0001)", "rev-vdW-DF2": -0.02, "r²SCAN+rVV10": -0.1, "optB88-vdW": 0.04, "RPBE": 0.06}, {"member": "CoAl(110)", "rev-vdW-DF2": -0.23, "r²SCAN+rVV10": -0.23, "optB88-vdW": -0.13, "RPBE": -0.15}, {"member": "Ir(111)", "rev-vdW-DF2": 0.07, "r²SCAN+rVV10": -0.05, "optB88-vdW": 0.15, "RPBE": 0.12}, {"member": "Ir(211)", "rev-vdW-DF2": 0.08, "r²SCAN+rVV10": -0.02, "optB88-vdW": 0.19, "RPBE": 0.3}, {"member": "Mo(110)", "rev-vdW-DF2": -0.38, "r²SCAN+rVV10": -0.45, "optB88-vdW": -0.33, "RPBE": -0.32}, {"member": "Ni(111)", "rev-vdW-DF2": -0.01, "r²SCAN+rVV10": -0.03, "optB88-vdW": 0.05, "RPBE": 0.09}, {"member": "NiSi(010)", "rev-vdW-DF2": 0.55, "r²SCAN+rVV10": 0.39, "optB88-vdW": 0.59, "RPBE": 0.68}, {"member": "Ni₂Al₃(10-11)", "rev-vdW-DF2": 0.35, "r²SCAN+rVV10": 0.3, "optB88-vdW": 0.3, "RPBE": 0.44}, {"member": "Rh(100)", "rev-vdW-DF2": 0.02, "r²SCAN+rVV10": -0.06, "optB88-vdW": 0.1, "RPBE": 0.15}, {"member": "Rh(111)", "rev-vdW-DF2": 0.0, "r²SCAN+rVV10": -0.07, "optB88-vdW": 0.11, "RPBE": 0.12}, {"member": "Rh(211)", "rev-vdW-DF2": 0.24, "r²SCAN+rVV10": 0.16, "optB88-vdW": 0.36, "RPBE": 0.54}, {"member": "Ru(0001)", "rev-vdW-DF2": -0.18, "r²SCAN+rVV10": -0.22, "optB88-vdW": -0.1, "RPBE": -0.09}, {"member": "Ru(10-11)", "rev-vdW-DF2": -0.28, "r²SCAN+rVV10": -0.37, "optB88-vdW": -0.18, "RPBE": -0.22}, {"member": "RuAl(100)", "rev-vdW-DF2": 0.7, "r²SCAN+rVV10": 0.77, "optB88-vdW": 0.63, "RPBE": 0.6}, {"member": "RuAl(110)", "rev-vdW-DF2": -0.21, "r²SCAN+rVV10": -0.25, "optB88-vdW": -0.18, "RPBE": -0.18}], "agreement": {"margin": 0.05, "all methods but RPBE": {"on_each_member's_sign": {"agree": 9, "disagree": 2, "too_close_to_tell": 4}, "on_each_pair's_order": {"agree": 84, "disagree": 1, "too_close_to_tell": 20}}, "all methods": {"on_each_member's_sign": {"agree": 9, "disagree": 3, "too_close_to_tell": 3}, "on_each_pair's_order": {"agree": 84, "disagree": 2, "too_close_to_tell": 19}}, "r²SCAN+rVV10 against rev-vdW-DF2": {"on_each_member's_sign": {"agree": 9, "disagree": 0, "too_close_to_tell": 6}, "on_each_pair's_order": {"agree": 87, "disagree": 0, "too_close_to_tell": 18}, "mean_difference": -0.062, "mean_absolute_difference_as_percent_of_the_mean_size": 32.2, "mean_absolute_difference_in_changes_between_members_as_percent_of_their_mean_size": 17.1}, "optB88-vdW against rev-vdW-DF2": {"on_each_member's_sign": {"agree": 11, "disagree": 0, "too_close_to_tell": 4}, "on_each_pair's_order": {"agree": 89, "disagree": 1, "too_close_to_tell": 15}, "mean_difference": 0.06, "mean_absolute_difference_as_percent_of_the_mean_size": 34.3, "mean_absolute_difference_in_changes_between_members_as_percent_of_their_mean_size": 17.2}, "RPBE against rev-vdW-DF2": {"on_each_member's_sign": {"agree": 11, "disagree": 0, "too_close_to_tell": 4}, "on_each_pair's_order": {"agree": 88, "disagree": 2, "too_close_to_tell": 15}, "mean_difference": 0.096, "mean_absolute_difference_as_percent_of_the_mean_size": 49.4, "mean_absolute_difference_in_changes_between_members_as_percent_of_their_mean_size": 26.6}}}, {"quantity": "the barrier, as the rise from the reactants to the highest of them, the top and the products, in eV", "methods_and_checks": ["Plane-wave PAW DFT. rev-vdW-DF2 made the structures and vibrations, from starts that learned potentials proposed, and r²SCAN+rVV10, optB88-vdW and RPBE are single points on those structures. optB88-vdW is close kin to rev-vdW-DF2, so their agreement shows little, and RPBE has no dispersion, so it binds large fragments too weakly. A star marks what is adsorbed. Each fragment is alone in its cell on a clean face, where a film that grows is crowded and rough. Energies are electronic, with no zero-point energy unless they say so. Against 15 barriers of small molecules on Ru, Rh, Ir and NiAl, derived from measurements (three are those of functionals that match molecular beams, one of them RPBE), the mean absolute error was 0.41 eV (46% of the mean size) in rev-vdW-DF2, 0.50 (55%) in r²SCAN+rVV10, 0.35 (39%) in optB88-vdW and 0.16 (18%) in RPBE. On average rev-vdW-DF2 put the 7 from the gas 0.56 eV (77%) too low, the 5 splittings on the surface 0.29 eV (31%) too low and the 3 recombinations 0.28 eV (22%) too high. In rev-vdW-DF2, 29 differences between them of over 0.2 eV (0.87 on average) were 58% off, and 86% had the right sign. So rev-vdW-DF2 missed our pass mark (0.2 eV and 25%, with differences under 50% off and 85% right in sign). RPBE met it. Trends between faces are barely tested. No measured case had a halogen, a precursor or a large ligand, or was on Mo or a silicide."], "members": [{"member": "Co(0001)", "rev-vdW-DF2": 0.53, "r²SCAN+rVV10": 0.58, "optB88-vdW": 0.6, "RPBE": 0.65}, {"member": "CoAl(110)", "rev-vdW-DF2": 0.35, "r²SCAN+rVV10": 0.35, "optB88-vdW": 0.47, "RPBE": 0.46}, {"member": "Ir(111)", "rev-vdW-DF2": 0.71, "r²SCAN+rVV10": 0.63, "optB88-vdW": 0.82, "RPBE": 0.77}, {"member": "Ir(211)", "rev-vdW-DF2": 0.68, "r²SCAN+rVV10": 0.65, "optB88-vdW": 0.8, "RPBE": 0.87}, {"member": "Mo(110)", "rev-vdW-DF2": 0.72, "r²SCAN+rVV10": 0.72, "optB88-vdW": 0.79, "RPBE": 0.76}, {"member": "Ni(111)", "rev-vdW-DF2": 0.61, "r²SCAN+rVV10": 0.65, "optB88-vdW": 0.68, "RPBE": 0.71}, {"member": "NiSi(010)", "rev-vdW-DF2": 1.72, "r²SCAN+rVV10": 1.74, "optB88-vdW": 1.76, "RPBE": 1.85}, {"member": "Ni₂Al₃(10-11)", "rev-vdW-DF2": 1.8, "r²SCAN+rVV10": 1.85, "optB88-vdW": 1.82, "RPBE": 1.87}, {"member": "Rh(100)", "rev-vdW-DF2": 0.51, "r²SCAN+rVV10": 0.47, "optB88-vdW": 0.6, "RPBE": 0.63}, {"member": "Rh(111)", "rev-vdW-DF2": 0.54, "r²SCAN+rVV10": 0.51, "optB88-vdW": 0.64, "RPBE": 0.66}, {"member": "Rh(211)", "rev-vdW-DF2": 0.75, "r²SCAN+rVV10": 0.74, "optB88-vdW": 0.85, "RPBE": 0.96}, {"member": "Ru(0001)", "rev-vdW-DF2": 0.42, "r²SCAN+rVV10": 0.42, "optB88-vdW": 0.49, "RPBE": 0.5}, {"member": "Ru(10-11)", "rev-vdW-DF2": 0.42, "r²SCAN+rVV10": 0.43, "optB88-vdW": 0.47, "RPBE": 0.47}, {"member": "RuAl(100)", "rev-vdW-DF2": 1.33, "r²SCAN+rVV10": 1.25, "optB88-vdW": 1.42, "RPBE": 1.48}, {"member": "RuAl(110)", "rev-vdW-DF2": 0.23, "r²SCAN+rVV10": 0.25, "optB88-vdW": 0.28, "RPBE": 0.26}], "agreement": {"margin": 0.05, "all methods but RPBE": {"on_each_member's_sign": {"agree": 15, "disagree": 0}, "on_each_pair's_order": {"agree": 87, "disagree": 0, "too_close_to_tell": 18}}, "all methods": {"on_each_member's_sign": {"agree": 15, "disagree": 0}, "on_each_pair's_order": {"agree": 85, "disagree": 1, "too_close_to_tell": 19}}, "r²SCAN+rVV10 against rev-vdW-DF2": {"on_each_member's_sign": {"agree": 15, "disagree": 0}, "on_each_pair's_order": {"agree": 91, "disagree": 0, "too_close_to_tell": 14}, "mean_difference": -0.00533, "mean_absolute_difference_as_percent_of_the_mean_size": 4.1, "mean_absolute_difference_in_changes_between_members_as_percent_of_their_mean_size": 9.5}, "optB88-vdW against rev-vdW-DF2": {"on_each_member's_sign": {"agree": 15, "disagree": 0}, "on_each_pair's_order": {"agree": 92, "disagree": 0, "too_close_to_tell": 13}, "mean_difference": 0.078, "mean_absolute_difference_as_percent_of_the_mean_size": 10.3, "mean_absolute_difference_in_changes_between_members_as_percent_of_their_mean_size": 7.0}, "RPBE against rev-vdW-DF2": {"on_each_member's_sign": {"agree": 15, "disagree": 0}, "on_each_pair's_order": {"agree": 91, "disagree": 0, "too_close_to_tell": 14}, "mean_difference": 0.105, "mean_absolute_difference_as_percent_of_the_mean_size": 14.0, "mean_absolute_difference_in_changes_between_members_as_percent_of_their_mean_size": 12.2}}}]}